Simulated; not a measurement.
{"formula": "Na5UTe5", "space_group": "C2/m", "property": "magnetic ground state among collinear orders", "method": {"name": "r²SCAN+rVV10", "program": "dft", "known_error": "On compounds of Ce, Yb and the actinides in our tests, it told rightly whether a magnet has a net moment or is an antiferromagnet in 29 of 41, and gave moments to 30 of 43 that have no magnetic order. Its competing phases and elements may have used any of our builds. Put on one zero, their energies agreed within 0.13 meV per atom in nine of ten, but about one magnetic run in fifty ended in another state."}, "notes": ["The moments are spins alone, and a site's is that within a sphere whose radius is about 0.4 of its atom's shortest bond.", "A label such as Te2 counts that element's sites, in the structure's order.", "The values with spin–orbit coupling rest on a further run, with no atom moved and the spins started along c. All the others leave it out. A small change in an actinide's spin doesn't show that the coupling matters little.", "A partly filled 5f shell has several states in r²SCAN, and a calculation can end in one that is up to 0.1 eV per atom above the lowest, with another gap and another ranking of the magnetic orders.", "The moments on uranium are the spins alone, without the orbital moment, which opposes the spin and is usually as large or larger. The real moments on uranium, and their order, may be quite different, or they may vanish.", "With moments on an open 5f shell, the gap in r²SCAN+rVV10 was typically one to two thirds of HSE06's in our tests, both without spin–orbit coupling, which may narrow them.", "With spin–orbit coupling a gap in r²SCAN+rVV10 is usually too narrow, so it needn't be nearer the real one than the gap without."], "caution": "Some of these results are doubtful; see the notes after them.", "structure": {"cell": {"a": 14.683, "b": 6.114, "c": 8.807, "beta": 108.3}, "sites": [["Na", "2a", 0, 0, 0], ["Na", "4i", 0.3105, 0, 0.1759], ["Na", "4i", 0.3171, 0, 0.642], ["U", "2c", 0, 0, 0.5], ["Te", "2d", 0, 0.5, 0.5], ["Te", "4i", 0.1456, 0, 0.3293], ["Te", "4i", 0.1554, 0, 0.8176]], "relaxed_in": "r²SCAN+rVV10", "starting_structure": "a calculated one from the Alexandria database"}, "values": {"magnetic_order": "antiferromagnetic", "kind_of_order_is_decided_in_this_method": true, "net_moment_μB_per_formula_unit": 0.0, "site_moments_μB": {"U": [1.72, -1.72], "Te2": [0.08, -0.08], "Te3": [0.08, -0.08]}, "with_spin_orbit": {"sizes_of_spin_moments_μB": {"U": 1.55}}, "without_it_on_the_same_k_points": {"sizes_of_spin_moments_μB": {"U": 1.72}}, "list_of_orders": [{"order": "the ground state's order (spins opposed in all of the U–U pairs at 6.11 Å, half at 7.95 Å and all at 8.81 Å)", "energy_meV_per_magnetic_atom": -19.5}, {"order": "spins opposed in all of the U–U pairs at 6.11 Å, half at 7.95 Å and none at 8.81 Å", "energy_meV_per_magnetic_atom": -13.6}, {"order": "spins opposed in none of the U–U pairs at 6.11 Å, all at 7.95 Å and all at 8.81 Å", "energy_meV_per_magnetic_atom": -8.5}, {"order": "spins opposed in none of the U–U pairs at 6.11 Å, none at 7.95 Å and all at 8.81 Å", "energy_meV_per_magnetic_atom": -8.4}, {"order": "parallel spins", "energy_meV_per_magnetic_atom": 0}]}, "ground_state": {"method": "r²SCAN+rVV10", "program": "dft", "energy_above_hull_meV_per_atom": 63}, "notes_on_the_results": {"notes": ["By their coarse meshes of k-points, the list's energies can be several meV off.", "Spins are opposed in all of the U–U pairs at 6.11 Å and in half at 7.95 Å. The spins form alternating (1 1 −1) layers, 5.0 Å apart. The pairs that Te bridges at over 140° are U–Te–U at 6.11 Å (180°), all opposed. With its spins parallel, the net moment is 1.00 μB per formula unit, which counts the spin outside the spheres too.", "This is the lowest state found from seven collinear starts. The list's distances and energies, per U, are from rougher runs with fewer k-points, on the structure relaxed from parallel spins. With the full k-points, and relaxed only where that promised a gain, this state lies 19.5 meV per U below parallel spins. Relaxing this order promised next to no gain, so its structure is the one to which the parallel start relaxed. The list leaves out further states, from −5.3 up.", "The ground state's band edges weren't searched for again with spin–orbit coupling, so its gap with that may be too wide."]}}